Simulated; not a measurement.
{"formula": "Sr5Br8Cl2", "space_group": "P4/n", "property": "refractive index and optical absorption", "method": {"name": "r²SCAN+rVV10 by independent particles, moved to HSE06's gap, without excitons, local fields, phonons or spin–orbit coupling", "program": "dft", "known_error": "In our tests on 54 crystals with direct gaps over 1.2 eV, it missed the refractive index measured below the gap by 3% on average, while Abbe numbers were about a quarter too high, and absorption near the edge was often only half the measured."}, "notes": ["The onsets rest on HSE06's gap, which is too narrow in such halides, and leave out excitons, which lower a real edge and so take back part of that error. In our tests on five, that gap lay from 1.5 eV under the measured edge of absorption to 0.3 above it.", "The remaining notes are on the crystal's structure and ground state.", "The gap of a halide in r²SCAN+rVV10 is typically 25 to 35% too narrow, by our tests."], "caution": "Some of these results are doubtful; see the notes after them.", "structure": {"origin_choice": 2, "cell": {"a": 11.449, "c": 6.93}, "sites": [["Sr", "2c", 0.25, 0.25, 0.1331], ["Sr", "8g", 0.0966, 0.6053, 0.2496], ["Br", "8g", 0.0366, 0.3403, 0.3711], ["Br", "8g", 0.0397, 0.1606, 0.8859], ["Cl", "2a", 0.25, 0.75, 0], ["Cl", "2b", 0.25, 0.75, 0.5]], "relaxed_in": "r²SCAN+rVV10", "starting_structure": "a calculated one from the Materials Project"}, "values": {"refractive_index_at_long_wavelengths": 1.82, "electronic_permittivity": 3.33, "refractive_index_at_589_nm": 1.86, "refractive_index_at_589_nm_by_polarisation": {"across c": 1.86, "along c": 1.85}, "birefringence_at_long_wavelengths": 0.015, "birefringence_at_589_nm": 0.016, "abbe_number": 37, "onset_of_direct_absorption_at_1_per_μm_eV": 5.96, "onset_above_band_gap_eV": 0.16, "onset_of_direct_absorption_at_10_per_μm_eV": 6.47, "direct_absorption_at_589_nm_per_μm": 0, "efficiency_of_an_ideal_solar_cell_0.5_μm_thick_by_direct_absorption_percent": 0.0}, "ground_state": {"method": "r²SCAN+rVV10", "program": "dft", "energy_above_hull_meV_per_atom": 0, "magnetic_order": "none"}, "notes_on_the_results": {"notes": ["Every transition is moved up by 0.60 eV, which makes the least direct gap 5.80 eV, as in HSE06. That is also its band gap, to within 0.02 eV.", "The transition across r²SCAN+rVV10's least direct gap, at Z, is weak: its Kane energy 2|p|²/m is 0.02 eV, as a mean over polarisations (0.00 across c and 0.06 along c). That is summed over the 2 transitions within about 0.03 eV of the lowest. The first transition at that point whose mean Kane energy is 1 eV or more lies 0.67 eV higher.", "The polarisations' onsets lie close together: their spread, from where one reaches 1 per μm to where all do, is 0.07 eV.", "Up to 13 eV, the mean ε₂, smoothed, has a peak of 6.7 at 8.4 eV.", "Spin–orbit coupling, which is left out, narrows the least direct gap by 0.14 eV, and may move the onsets by as much."]}, "run_times": {"this_property": ["HSE06 single point with band energies (30 atoms, 8 k-points, bands at 3 k-points): 39 s on 32 vCPUs (AMD EPYC).", "r²SCAN+rVV10 single point with independent-particle optics, 2 runs (30 atoms, 24 k-points): 35 s (1 k-point for the optics, 137 empty bands) and 6.9 min (208 empty bands) on 16 vCPUs (AMD EPYC).", "Together these used 2.3 vCPU-hours."]}}